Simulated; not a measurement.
{"formula": "CsKPdBr4", "space_group": "Pmmm", "property": "spin–orbit splittings at the band edges", "method": {"name": "r²SCAN with spin–orbit coupling", "program": "dft", "known_error": "In our tests on 11 semiconductors with no atom heavier than tellurium, r²SCAN's split-off energies were typically 5% under the measured ones (in Carrier and Wei, arXiv:cond-mat/0403409), while its gaps are usually too narrow, and its spin splittings have had only one test against measurement (Sakano et al., arXiv:1205.3005)."}, "notes": ["The bands, and so the gap, were made self-consistent with spin–orbit coupling, with no atom moved.", "The crystal has an inversion, which with time reversal keeps every level twofold, so no band's spins are split.", "Coordinates of k are in the reciprocal axes of the conventional cell.", "The remaining notes are on the crystal's structure and ground state.", "In our tests on compounds of Rh, Ir, Pd, Pt or Au with oxygen or a halogen, the gap in r²SCAN+rVV10 was typically 30 to 50% narrower than HSE06's, which may itself be too wide."], "structure": {"cell": {"a": 4.421, "b": 7.337, "c": 7.926}, "sites": [["Cs", "1a", 0, 0, 0], ["K", "1g", 0, 0.5, 0.5], ["Pd", "1d", 0.5, 0, 0.5], ["Br", "4v", 0.5, 0.2399, 0.2835]], "relaxed_in": "r²SCAN+rVV10", "starting_structure": "a calculated one from the Open Quantum Materials Database"}, "values": {"r²SCAN_gap_without_the_coupling_eV": 1.5, "r²SCAN_gap_with_the_coupling_eV": 1.41, "valence_top_at": "zone-boundary point k = (0, 0.5, 0.5)", "conduction_bottom_at": "zone-boundary point k = (0, 0.5, 0.5)", "valence_split_off_energy_eV": 0.29, "valence_spin_splitting_meV": 0, "valence_spin_splitting_coefficient_α_eV_Å": 0, "conduction_spin_splitting_meV": 0, "conduction_spin_splitting_coefficient_α_eV_Å": 0}, "ground_state": {"method": "r²SCAN+rVV10", "program": "dft", "energy_above_hull_meV_per_atom": 26, "magnetic_order": "none"}, "notes_on_the_results": {"notes": ["Without the coupling, the valence edge at the zone-boundary point k = (0, 0.5, 0.5) has three levels within 285 meV. With it, the second pair of levels there lies 159 meV lower than the first, and the third 447 meV lower. That fits one threefold level which the crystal field has split, with a split-off energy of 294 meV, though the levels' orbitals weren't examined.", "Without the coupling, the conduction edge isn't a threefold level that lies clear of the other bands, so it gets no split-off energy."]}, "run_times": {"this_property": ["r²SCAN single point, 2 runs (7 atoms): 5 s (45 k-points) and 11 s (160 k-points) on 4 vCPUs (Intel Xeon).", "r²SCAN single point with band energies, 2 runs (7 atoms, 45 k-points): 10 s (bands at 68 k-points) and 10 s (bands at 4 k-points) on 4 vCPUs (Intel Xeon).", "r²SCAN+SOC single point with band energies (7 atoms, 45 k-points, with a search for the band edges over many further k-points): 5 s on 16 vCPUs (Intel Xeon).", "Together these used 3.7 vCPU-minutes."]}}